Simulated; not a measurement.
{"formula": "Na4MgIn3", "space_group": "P-4m2", "property": "relaxed structure and formation energy", "method": {"name": "r²SCAN", "program": "dft", "known_error": "On alloys and other crystals with few anions or none in our tests, it missed measured formation enthalpies by 0.05 eV per atom and volumes by 1.5% on average. Its competing phases and elements may have used any of our builds. Put on one zero, their energies agreed within 0.13 meV per atom in nine of ten, but about one magnetic run in fifty ended in another state."}, "notes": ["A learned potential took the relaxation's first steps, and DFT finished it. No distortion of lower symmetry was looked for, except any that an order of spins or orbitals brings, so the crystal may be unstable against one.", "The hull is built from a list of measured and predicted phases of these elements, in the same method. Most of those were relaxed by a learned potential and then loosely by DFT, which in a few left the potential's cell as it was.", "The states at the Fermi level are averaged over about 0.1 eV.", "A label such as Na1 counts that element's sites, in the structure's order.", "The formation energy is relative to bcc Na, hcp Mg and tetragonal In.", "Our list of phases has no other structure of this formula, so none was compared."], "structure": {"cell": {"a": 5.164, "c": 7.462}, "sites": [["Na", "1a", 0, 0, 0], ["Na", "1c", 0.5, 0.5, 0.5], ["Na", "2g", 0, 0.5, 0.2572], ["Mg", "1b", 0.5, 0.5, 0], ["In", "1d", 0, 0, 0.5], ["In", "2g", 0, 0.5, 0.752]], "relaxed_in": "r²SCAN", "before_relaxation": {"source": "a calculated one from the Open Quantum Materials Database", "space_group": "P-4m2", "cell": {"a": 5.189, "c": 7.399}, "sites": [["Na", "1a", 0, 0, 0], ["Na", "1c", 0.5, 0.5, 0.5], ["Na", "2g", 0, 0.5, 0.2498], ["Mg", "1b", 0.5, 0.5, 0], ["In", "1d", 0, 0, 0.5], ["In", "2g", 0, 0.5, 0.7534]]}}, "values": {"formation_energy_eV_per_atom": -0.194, "energy_above_hull_meV_per_atom": 5, "cohesive_energy_eV_per_atom": 1.85, "band_gap_eV": 0.0, "states_at_fermi_level_per_eV_per_atom": 0.26, "unenhanced_sommerfeld_coefficient_mJ_per_K2_per_mol_of_atoms": 0.62, "density_g_per_cm3": 3.84, "volume_Å3_per_atom": 24.87, "magnetic_order": "none", "dimensions_of_bonding": 3, "is_polar": false, "nearest_neighbours_Å": {"Na–In": 3.15, "Na–Na": 3.15, "Mg–In": 3.18}, "neighbours": {"Na1": "6 In (4 at 3.18 and 2 at 3.73 Å), 4 Na at 3.22 Å and 4 Mg at 3.65 Å", "Na2": "4 Na at 3.15 Å, 8 In (4 at 3.19 and 4 at 3.65 Å) and 2 Mg at 3.73 Å", "Na3": "4 Na (2 at 3.15 and 2 at 3.22 Å), 8 In (2 at 3.15 and 6 at 3.65 to 3.77 Å) and 2 Mg at 3.22 Å", "Mg": "4 In at 3.18 Å and 10 Na (4 at 3.22, 4 at 3.65 and 2 at 3.73 Å)", "In1": "10 Na (4 at 3.15, 4 at 3.65 and 2 at 3.73 Å) and 4 In at 3.19 Å", "In2": "10 Na (4 at 3.18 to 3.19 and 6 at 3.65 to 3.77 Å), 2 Mg at 3.18 Å and 2 In at 3.19 Å"}, "lowest_mixture_of_other_formulas": [{"formula": "Na3MgIn2", "space_group": "Fd-3m", "share_of_atoms": 0.75, "formation_energy_eV_per_atom": -0.181, "structure_is_by_analogy": true}, {"formula": "NaIn", "space_group": "Fd-3m", "share_of_atoms": 0.25, "formation_energy_eV_per_atom": -0.254, "structure_is_from": "the Materials Project"}], "energy_above_that_mixture_meV_per_atom": 5}, "notes_on_the_results": {"notes": ["The relaxed crystal is itself among the listed phases, one from OQMD.", "No lower state came from starting with parallel or opposed spins."]}, "run_times": {"relaxation_and_ground_state": ["The learned potential PET-MAD, first guess at the structure, which DFT may not use (8 atoms): 9 s on 4 vCPUs (Intel Xeon).", "r²SCAN single point, 10 runs: from 9 s (8 atoms, 150 k-points, light settings) to 47 s (8 atoms, 150 k-points, spin-polarised, light settings) on 4 vCPUs (Intel Xeon), summing to 3.9 min.", "r²SCAN single point, 2 runs (16 atoms, spin-polarised, light settings): 11 s (96 k-points) and 12 s (75 k-points) on 16 vCPUs (Intel Xeon).", "r²SCAN relaxation (8 atoms, 245 k-points, 5 steps): 21 s on 4 vCPUs (Intel Xeon).", "r²SCAN single point with band energies (8 atoms, 216 k-points, bands at 123 k-points): 30 s on 4 vCPUs (Intel Xeon).", "Together these used 26 vCPU-minutes."]}}